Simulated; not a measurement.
{"formula": "CrNi6Al", "space_group": "P4/mmm", "property": "orbital make-up of the electronic states", "method": {"name": "r²SCAN, with Löwdin's projections of the states", "program": "our DFT code", "known_error": "In our tests on 61 crystals, our DFT code and VASP agreed within 0.05 eV on a centre and 1 point on a share nine times in ten, but another choice of orbitals often changes a share by 10 to 60% of itself, and typically moves a centre by 0.1 eV, or by 0.3 for an early metal's d and 0.7 for a metal's p."}, "notes": ["Our DFT code projects the states on free atoms' orbitals, made orthogonal by Löwdin's method, and our own script averages over energy, so counts and shares are approximate.", "A shell's centre is the mean energy of the middle 80% of its filled states, over all its element's atoms, and its marks are the means around their 10% and 90% points. Its count includes its share of the bonds, so a formally empty shell has one too.", "Energies are from the Fermi level, and states are counted down to −12 eV, or −17 for Cr 3d and Al 3p. A shell may have gaps between its marks, so its centre is a mean and needn't be a level. Weight in a distant band can pull a mark far out, and the centre too.", "Densities of states are of both spins, and are converged to about 5%, except beside narrow peaks and in dips. Those at the Fermi level are averaged over about 0.1 eV, so beside a steep edge they take in its tail.", "The rest of the states lies in shells that aren't named, such as most elements' outer s, or in no orbital, as between the atoms. Most metals' empty p shells aren't projected on, so their neighbours' counts and shares take in part of that weight.", "The remaining notes are on the crystal's structure and ground state.", "r²SCAN puts the magnetic metals Cr, Fe and Co too low in energy beside many of their compounds, so one that has been made can seem unstable, most of all where that element is among its competing phases.", "r²SCAN can give a metal moments that are too large, or that the real one lacks, and can choose the wrong order."], "values": {"filled_shells": {"Cr 3d": {"electrons_per_atom": 5.1, "centre_eV": -2.57, "lower_mark_eV": -4.7, "upper_mark_eV": -0.5}, "Ni 3d": {"electrons_per_atom": 8.9, "centre_eV": -2.12, "lower_mark_eV": -3.9, "upper_mark_eV": -0.6}, "Al 3p": {"electrons_per_atom": 2.5, "centre_eV": -4.38, "lower_mark_eV": -7.3, "upper_mark_eV": -1.7}}, "states_at_the_fermi_level_per_eV_per_atom": 0.89, "mean_states_per_eV_per_atom_in_ranges_from_the_fermi_level": {"−1.5 to 0 eV": 1.72, "−0.3 to 0 eV": 1.03, "0 to 0.3 eV": 0.85, "0 to 1.5 eV": 0.63}, "shares_at_the_fermi_level_percent": {"Ni 3d": 77, "Cr 3d": 16, "Al 3p": 2, "the rest": 5}, "states_at_the_fermi_level_per_eV_per_atom_of_its_element": {"Cr 3d": 1.15, "Ni 3d": 0.91, "Al 3p": 0.15}}, "structure": {"cell": {"a": 3.524, "c": 7.034}, "sites": [["Cr", "1a", 0, 0, 0], ["Ni", "1c", 0.5, 0.5, 0], ["Ni", "1d", 0.5, 0.5, 0.5], ["Ni", "4i", 0, 0.5, 0.2484], ["Al", "1b", 0, 0, 0.5]], "relaxed_in": "r²SCAN", "starting_structure": "a calculated one from the Alexandria database"}, "ground_state": {"method": "r²SCAN", "program": "our DFT code", "energy_above_hull_meV_per_atom": 13, "magnetic_order": "ferromagnetic"}, "notes_on_the_results": {"notes": ["Within 1.5 eV of the Fermi level the density of states, per eV and atom and averaged over about 0.1 eV, is highest (2.44) at −1.00 eV. Within 1.5 eV of the Fermi level it is lowest (0.40) at +0.55 eV."]}, "run_times": {"this_property": ["Our DFT code, r²SCAN single point with density of states (8 atoms, 500 k-points, 3,610-point k-mesh for the density of states, spin-polarised): 37 s on 16 vCPUs (AMD EPYC)."]}}